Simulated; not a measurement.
{"formula": "EuI2", "space_group": "Pbca", "property": "lattice thermal conductivity", "of": {"temperature_K": 600}, "method": {"name": "the phonons' Boltzmann equation with three-phonon, four-phonon and isotope scattering but none by spins, and wave-like tunnelling between branches, on forces from r²SCAN+rVV10", "program": "The DFT code, phono3py 4.13 and FourPhonon 1.3, with our own scripts for the force constants", "known_error": "In our tests near 300 K, some in PBEsol, crystals that were too anharmonic for this method or had imaginary modes came out at 0.3 to 4 times the measured value."}, "notes": ["The forces are those of the ferromagnetic state that was calculated, at 0 K. Heat that the spins carry is left out, and so is their scattering of phonons. That scattering would lower the lattice's part, above all where the spins are disordered. In our test at 300 K, MnF₂, MnO and MnTe, and NiO and Fe₂O₃ with a U, came out at 0.7 to 1.4 times their measured conductivities, but Cr₂O₃ at 3.4 times.", "An element's sites are numbered in the order in which the structure lists them.", "Wavevectors q are in the reciprocal axes of the conventional cell.", "The values leave out spin–orbit coupling.", "The remaining notes are on the crystal's structure and ground state.", "r²SCAN can make the volume of a compound of divalent Eu 5% too small.", "r²SCAN puts europium's filled 4f states too high, so the real gap may be much wider than r²SCAN's.", "With spin–orbit coupling a gap in r²SCAN+rVV10 is usually too narrow, so it needn't be nearer the real one than the gap without.", "r²SCAN+rVV10 can choose the wrong magnetic order, or give one to a crystal that really has none."], "caution": "Some of these results are doubtful; see the notes after them.", "structure": {"cell": {"a": 7.791, "b": 14.913, "c": 8.189}, "sites": [["Eu", "8c", 0.2213, 0.1078, 0.0536], ["I", "8c", 0.0078, 0.0379, 0.7287], ["I", "8c", 0.169, 0.701, 0.3963]], "relaxed_in": "r²SCAN+rVV10", "starting_structure": "a calculated one from the Materials Project"}, "values": {"conductivity_W_per_m_K": null}, "ground_state": {"method": "r²SCAN+rVV10", "program": "dft", "energy_above_hull_meV_per_atom": 6, "magnetic_order": "ferromagnetic"}, "notes_on_the_results": {"notes": ["The conductivity isn't settled, since in displacements as large as thermal motion's at 600 K the cubic forces are 34.9% of the harmonic ones, and we trust force constants of the lattice at rest only up to 30%. The fitted force constants give no imaginary phonon.", "Its phonons' widths are on average 8.0% of their frequencies, where we trust this perturbation theory only up to 8%. The solution itself came to 0.40 W/(m K), as a mean over directions. That and the figures below may be far off, and count as no values. In our tests, crystals that were too anharmonic mostly came out at 0.4 to 0.9 times their measured conductivities, but CuI at 4 times. The force constants were fitted to the forces in 58 randomly displaced supercells, with Born charges found by perturbation theory with PBEsol+U, on the crystal as relaxed in that, with a U of 8.8 eV on Eu.", "By direction, the solution came to 0.40 W/(m K) along a, 0.30 along b and 0.49 along c.", "The heat capacity is 1.04 MJ/(m³ K). In displacements as large as classical thermal motion's, the cubic forces are 35% of the harmonic ones. The strongest bonds set that figure, which says little of a loosely held atom. Over all the modes, most of which carry little heat, the phonons' widths are on average 8.0% of their frequencies. Four-phonon collisions make 15% of the scattering of those that carry the heat.", "Half of the heat is carried by phonons below 22 cm⁻¹, and nine tenths below 71, in a spectrum that reaches 132. Half is carried by free paths of over 6.2 nm, in modes that hold 1.3% of the heat capacity. Half is carried by phonons that are faster than 1.2 km/s, and half by those that live longer than 4.6 ps. These medians follow whichever modes still carry the heat, so more scattering can raise them.", "By frequency, in steps of 10 cm⁻¹ from zero, the shares of the heat are 14, 28, 22, 10, 6, 5, 3, 3, 2 and 2%, with 3% above 100. By branch, counted from the lowest at each wavevector, the first 6 carry 20, 18, 20, 5, 5 and 2%, and the other 66 together 31%.", "These are the 8 modes with the largest shares of the heat on this mesh of 245 wavevectors, each with its number of equivalent wavevectors, its frequency, speed and lifetime, and their joint share: branch 3 at q = (0, 0, 1/7), ×2, 17 cm⁻¹, 2.9 km/s, 16 ps, 4.2%; branch 3 at q = (1/7, 0, 0), ×2, 16 cm⁻¹, 2.5 km/s, 13 ps, 2.7%; branch 3 at q = (0, 1/5, 0), ×2, 10 cm⁻¹, 2.1 km/s, 27 ps, 2.5%; branch 3 at q = (0, 1/5, 1/7), ×4, 20 cm⁻¹, 2.5 km/s, 7.3 ps, 2.3%; branch 3 at q = (1/7, 0, 1/7), ×4, 22 cm⁻¹, 2.5 km/s, 6.7 ps, 2.1%; branch 2 at q = (1/7, 1/5, 1/7), ×8, 14 cm⁻¹, 1.4 km/s, 11 ps, 2.1%; branch 2 at q = (1/7, 0, 1/7), ×4, 13 cm⁻¹, 1.4 km/s, 18 ps, 2.0%; branch 3 at q = (1/7, 1/5, 0), ×4, 18 cm⁻¹, 2.0 km/s, 7.9 ps, 1.7%. The modes nearest Γ also stand for the longer waves that the mesh misses, so their shares, and those of the lowest frequencies, depend on the mesh. The four-phonon rates are sampled at random, so the lifetime and share of a mode that is scattered mostly that way can be far off.", "It would be 11% higher without four-phonon scattering, the same with one isotope of each element, and the same by relaxation times, which treat every collision as resisting the flow. Tunnelling between modes gives 43% of it, or 0.17 W/(m K), which is left out of the shares of the heat above. Our own correction for the longest sound waves, which phono3py's mesh samples poorly, gives 8% of the conductivity. In grains of 100 nm, whose walls scatter every phonon, it is 0.37 W/(m K), or 92% as much. That includes 0.17 W/(m K) of tunnelling, which was calculated again with the walls' scattering added to the modes' widths. Of the heat in those grains, tunnelling aside, half is carried below 25 cm⁻¹ and nine tenths below 75, and the lowest three branches carry 53%. With tunnelling, the conductivity within such a grain is 0.38 W/(m K) along a, 0.28 along b and 0.45 along c. Tunnelling isn't calculated again for the mean values without four-phonon scattering and with one isotope of each element, but is held at 0.17 W/(m K).", "By the fitted force constants, the lowest optical mode at Γ is 24 cm⁻¹, moving the atoms mostly along a, with 57% of its kinetic energy on I (42% on I1 and 16% on I2) and 43% on Eu; and the lowest mode of the waves that double the cell, at q = (0, 1/2, 0), is 13 cm⁻¹, moving the atoms mostly along a, with 62% of its kinetic energy on I (31% on I2 and 31% on I1) and 38% on Eu. Under 40 cm⁻¹ the fit can be off by tens of cm⁻¹, and can hide a weak instability. A mode can be low because its atoms are heavy, so these shares needn't show which atom is held most loosely.", "At 600 K its phonons are strongly damped. Heat then also shifts their frequencies, which is left out, and can change the value by a third or more.", "A separate calculation of its harmonic spectrum, by frozen waves, found no imaginary mode at its own wavevectors.", "The remaining notes are on the crystal's structure and ground state.", "The crystal lies 6 meV per atom above another structure of this formula, a measured one (COD 2017368) in space group Pnma.", "The ground state's band edges weren't searched for again with spin–orbit coupling, so its gap with that may be too wide."]}, "run_times": {"this_property": ["Drawing of randomly displaced supercells: 2 s on 4 vCPUs (Intel Xeon).", "r²SCAN+rVV10 single point, 62 runs (spin-polarised): from 32 s (72 atoms, 2 k-points) to 14 min (120 atoms, 2×2×2 k-mesh) on 16 vCPUs, summing to 2.5 h.", "PBEsol+U single point (24 atoms, 12 k-points, spin-polarised): 80 s on 4 vCPUs (Intel Xeon).", "PBEsol+U relaxation, 2 runs (24 atoms, spin-polarised): 19 s (12 k-points, 5 steps) and 23 s (48 k-points, 2 steps) on 16 vCPUs (AMD EPYC).", "PBEsol+U single point with band energies, 3 runs (24 atoms, 48 k-points, spin-polarised): from 34 s (bands at 23 k-points) to 88 s (bands at 12 k-points) on 16 vCPUs, summing to 2.8 min.", "PBEsol+U DFPT permittivity and Born charges with their ground state (24 atoms, 12 k-points, further k-points of its own for the field's response, spin-polarised): 7.0 min on 16 vCPUs (Intel Xeon).", "phono3py and FourPhonon, phonon Boltzmann transport with three-phonon scattering and randomly sampled four-phonon processes, after a fit of force constants to given forces (24 atoms, 245 three-phonon q-points): 7.4 min on 16 vCPUs (AMD EPYC).", "Together these used 45 vCPU-hours."]}}